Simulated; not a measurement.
{"formula": "Sr2SnGeTe5", "space_group": "Cmc2_1", "property": "orbital make-up of the electronic states", "method": {"name": "r²SCAN+rVV10, with Löwdin's projections of the states", "program": "our DFT code", "known_error": "In our tests on 61 crystals, our DFT code and VASP agreed within 0.05 eV on a centre and 1 point on a share nine times in ten, but another choice of orbitals often changes a share by 10 to 60% of itself, and typically moves a centre by 0.1 eV, or by 0.3 for an early metal's d and 0.7 for a metal's p."}, "notes": ["Our DFT code projects the states on free atoms' orbitals, made orthogonal by Löwdin's method, and our own script averages over energy, so counts and shares are approximate.", "A shell's centre is the mean energy of the middle 80% of its filled states, over all its element's atoms, and its marks are the means around their 10% and 90% points. Its count includes its share of the bonds, so a formally empty shell has one too.", "Energies are from the Fermi level, and states are counted down to −17 eV. A shell may have gaps between its marks, so its centre is a mean and needn't be a level. Weight in a distant band can pull a mark far out, and the centre too.", "Densities of states are of both spins, and are converged to about 5%, except beside narrow peaks and in dips. Those at the Fermi level are averaged over about 0.1 eV, so beside a steep edge they take in its tail.", "The rest of the states lies in shells that aren't named, such as most elements' outer s, or in no orbital, as between the atoms. Most metals' empty p shells aren't projected on, so their neighbours' counts and shares take in part of that weight.", "The empty d shell of Sr is projected on for the shares, and not for the counts.", "The d shell of Sr is wide enough to take in part of the neighbours' states, so its weight at the Fermi level can be too high.", "These states are calculated without spin–orbit coupling, which would split Sn 5p and Te 5p."], "structure": {"cell": {"a": 4.445, "b": 20.083, "c": 13.377}, "sites": [["Sr", "4a", 0, 0.1185, 0], ["Sr", "4a", 0, 0.1227, 0.3603], ["Sn", "4a", 0, 0.2102, 0.6538], ["Ge", "4a", 0, 0.434, 0.2469], ["Te", "4a", 0, 0.0418, 0.6378], ["Te", "4a", 0, 0.2886, 0.999], ["Te", "4a", 0, 0.315, 0.3249], ["Te", "4a", 0, 0.3554, 0.6782], ["Te", "4a", 0, 0.4989, 0.9127]], "relaxed_in": "r²SCAN+rVV10", "starting_structure": "a calculated one from the Alexandria database"}, "values": {"filled_shells": {"Sn 5s": {"electrons_per_atom": 1.8, "centre_eV": -6.04, "lower_mark_eV": -9.7, "upper_mark_eV": -0.6}, "Sn 5p": {"electrons_per_atom": 2.0, "centre_eV": null, "lower_mark_eV": null, "upper_mark_eV": -1.6}, "Ge 4s": {"electrons_per_atom": 1.5, "centre_eV": -9.32, "lower_mark_eV": -12.9, "upper_mark_eV": -4.4}, "Ge 4p": {"electrons_per_atom": 2.4, "centre_eV": null, "lower_mark_eV": null, "upper_mark_eV": -1.9}, "Te 5s": {"electrons_per_atom": 1.8, "centre_eV": -11.05, "lower_mark_eV": -12.3, "upper_mark_eV": -7.7}, "Te 5p": {"electrons_per_atom": 4.7, "centre_eV": -2.47, "lower_mark_eV": -4.9, "upper_mark_eV": -1.1}}, "states_at_the_fermi_level_per_eV_per_atom": 0.12, "mean_states_per_eV_per_atom_in_ranges_from_the_fermi_level": {"−1.5 to 0 eV": 0.46, "−0.3 to 0 eV": 0.16, "0 to 0.3 eV": 0.11, "0 to 1.5 eV": 0.15}, "shares_at_the_fermi_level_percent": {"Te 5p": 61, "Sn 5s": 16, "Sr 4d": 5, "Ge 4p": 5, "Sn 5p": 4, "Ge 4s": 3, "Te 5s": 2, "the rest": 3}, "states_at_the_fermi_level_per_eV_per_atom_of_its_element": {"Sr 4d": 0.029, "Sn 5s": 0.17, "Sn 5p": 0.042, "Ge 4s": 0.036, "Ge 4p": 0.056, "Te 5s": 0.004, "Te 5p": 0.13}}, "ground_state": {"method": "r²SCAN+rVV10", "program": "our DFT code", "energy_above_hull_meV_per_atom": 28, "magnetic_order": "none"}, "notes_on_the_results": {"notes": ["Part of Sn 5p lies far down, among the s bands, which pull its lower mark down to −11.0 eV, and can pull its centre too, which comes out at −3.95 eV, so neither is given as a value.", "Part of Ge 4p lies far down, among the s bands, which pull its lower mark down to −11.5 eV, and can pull its centre too, which comes out at −4.92 eV, so neither is given as a value.", "Within 1.5 eV of the Fermi level the density of states, per eV and atom and averaged over about 0.1 eV, is highest (1.07) at −1.40 eV. Within 1.5 eV of the Fermi level it is lowest (0.029) at the upper end of that range."]}, "run_times": {"this_property": ["Our DFT code, r²SCAN+rVV10 single point with density of states, 2 runs (18 atoms, 192 k-points, 1,125-point k-mesh for the density of states): 4.5 to 5.3 min each on 16 vCPUs (AMD EPYC).", "Of these, the runs added for the analysis of the shells (methods run: r²SCAN+rVV10) used 84 vCPU-minutes.", "Of these, the runs added for the analysis of the Fermi level (methods run: r²SCAN+rVV10) used 72 vCPU-minutes.", "A calculation may also rest on runs that weren't added for it."]}}